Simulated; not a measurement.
{"formula": "K2NpCl6", "space_group": "C2/m", "property": "Bader charges", "method": {"name": "r²SCAN+U (U = 1 eV on Np), with Bader's analysis of the density", "program": "our DFT code", "known_error": "In our tests on over 100 crystals, our DFT code's and VASP's mean charges of an element differed by 0.01 e in the median, and by about 0.3 e at most, in perchlorates, where our DFT code's match a calculation with all the electrons."}, "notes": ["A Bader charge is not an oxidation state: in a salt it's usually smaller, and in an alloy it also counts how the atoms share the space.", "Our own script averages the atoms' charges, and gives any maximum of the density on a bond between two like atoms of a non-metal or metalloid to those atoms.", "The values leave out spin–orbit coupling.", "The remaining notes are on the crystal's structure and ground state.", "The ground state's moments on neptunium are the spins alone, without the orbital moments that spin–orbit coupling brings. The real moments on neptunium, and their order, may be quite different, or they may vanish.", "With spin–orbit coupling a gap in r²SCAN+U is usually too narrow, so it needn't be nearer the real one than the gap without.", "r²SCAN+U can choose the wrong magnetic order, or give one to a crystal that really has none."], "caution": "The crystal's structure or ground state is in some doubt; see the notes after the results.", "values": {"mean_charges_e": {"K": 0.89, "Np": 2.33, "Cl": -0.69}, "mean_basin_volumes_Å3": {"K": 23.5, "Np": 18.1, "Cl": 35.7}}, "structure": {"cell": {"a": 12.748, "b": 7.268, "c": 7.477, "beta": 125.4}, "sites": [["K", "4i", 0.2425, 0, 0.7245], ["Np", "2a", 0, 0, 0], ["Cl", "4i", 0.2417, 0, 0.1436], ["Cl", "8j", 0.0513, 0.25, 0.2913]], "relaxed_in": "r²SCAN+U (U = 1 eV on Np)", "starting_structure": "a guess, made by putting other elements into another crystal's structure, and relaxing or resizing it with learned potentials"}, "ground_state": {"method": "r²SCAN+U", "program": "our DFT code", "energy_above_hull_meV_per_atom": 14, "magnetic_order": "ferromagnetic", "kind_of_order_is_decided_in_this_method": false}, "notes_on_the_results": {"notes": ["The remaining notes are on the crystal's structure and ground state.", "The crystal lies 14 meV per atom above another structure of this formula, one from Alexandria in space group P2_1/c.", "The magnetic order is undecided, since the lowest states are too close to rank with confidence. The spins lie 7.3 Å or more apart and hardly couple, so they would be paramagnetic at all but the lowest temperatures.", "The gap depends on the order: in r²SCAN+U and on the same k-points, another state, with opposed spins and no net moment, has a gap that is 0.09 eV wider."]}, "run_times": {"this_property": ["Our DFT code, r²SCAN+U single point with Bader charges (9 atoms, 144 k-points, spin-polarised): 19 s on 16 vCPUs (AMD EPYC)."]}}